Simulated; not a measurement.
{"formula": "Ca2Au5Zn12", "space_group": "R-3m", "property": "Mössbauer parameters", "of": {"nucleus": "197Au"}, "method": {"name": "r²SCAN", "program": "dft", "known_error": "Those of linear gold(I) were 11 to 38% too small, and those of square-planar gold(III) up to 1.9 mm/s off, most of all where the measured one is near zero."}, "notes": ["Spin–orbit coupling is left out, which can move the gradients at and beside Au. In our tests it moved some heavy elements' by next to nothing, and Bi's in Bi₂Se₃ by over half.", "Where the asymmetry is near 1, the signs and Vzz's axis say little.", "The line was fitted to shifts from −1.47 to +2.45 mm/s, so one outside that range may be further off."], "caution": "Some of these results are doubtful; see the notes after them.", "values": {"sites": {"Au1": {"isomer_shift_mm_per_s": null, "quadrupole_splitting_mm_per_s": 1.68, "Vzz_1e21_V_per_m2": 15.8, "asymmetry": 0, "Vzz_axis": "along c (along its bonds to Au and Ca)"}, "Au2": {"isomer_shift_mm_per_s": null, "quadrupole_splitting_mm_per_s": -1.0, "Vzz_1e21_V_per_m2": -8.55, "asymmetry": 0.81, "Vzz_axis": "at 38° to its shortest bond (to Zn)"}}}, "structure": {"cell": {"a": 9.251, "c": 13.128}, "sites": [["Ca", "6c", 0, 0, 0.338], ["Au", "6c", 0, 0, 0.1065], ["Au", "9d", 0.5, 0, 0.5], ["Zn", "18f", 0.3006, 0, 0], ["Zn", "18h", 0.1608, 0.8392, 0.4881]], "relaxed_in": "r²SCAN", "starting_structure": "a calculated one from the Alexandria database"}, "ground_state": {"method": "r²SCAN", "program": "dft", "energy_above_hull_meV_per_atom": 85, "magnetic_order": "none"}, "notes_on_the_results": {"notes": ["The parameters are for atoms at rest. Velocities are for the γ ray of 77.3 keV. The splitting has the sign of eQVzz, for the ground level's tabulated quadrupole moment Q of +547 mb (Stone, IAEA, INDC(NDS)-0833, 2021). A site's number counts its element's sites in the structure's order.", "At Au1 the isomer shift comes out as +1.42 mm/s.", "At Au2 the isomer shift comes out as +2.47 mm/s.", "At Au2, a coarser mesh of k-points changes the quadrupole splitting by 0.05 mm/s.", "By Löwdin's projections in the DFT code, Au1's d orbitals hold 9.79 electrons, and dxy + dx²−y² − (dxz + dyz)/2 − dz² is 0.00, with z along the axis of Vzz; Au2's d orbitals hold 9.75 electrons, and dxy + dx²−y² − (dxz + dyz)/2 − dz² is +0.01, with z along the axis of Vzz. These counts move charge from anions to cations, so they compare only between sites with like neighbours, and to about 0.03 electron. A positive imbalance makes Vzz more positive, but uneven p orbitals, which aren't counted, often outweigh it.", "The isomer shift is against a source in Pt, from the density at the nucleus by a straight line that is fitted to the measured shifts of 12 sites. It misses those by nearly a fifth of their range, so the shift isn't given as a value."]}, "run_times": {"this_property": ["r²SCAN single point with electric field gradients (19 atoms, 9×9×9 k-mesh): 2.6 min on 4 vCPUs (Intel Xeon).", "r²SCAN single point with electric field gradients on a coarser k-mesh as a check (19 atoms, 7×7×7 k-mesh): 62 s on 4 vCPUs (Intel Xeon).", "r²SCAN single point (19 atoms, 7×7×7 k-mesh): 33 s on 16 vCPUs (Intel Xeon).", "Together these used 23 vCPU-minutes."]}}